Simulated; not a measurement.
{"formula": "La8Y2In", "space_group": "C2/m", "property": "Bader charges", "method": {"name": "r²SCAN, with Bader's analysis of the density", "program": "our DFT code", "known_error": "In our tests on over 100 crystals, our DFT code's and VASP's mean charges of an element differed by 0.01 e in the median, and by about 0.3 e at most, in perchlorates, where our DFT code's match a calculation with all the electrons."}, "notes": ["Sites are numbered by element in the order of the structure's list, and are given only where an element's atoms differ by 0.05 e or more.", "A Bader charge is not an oxidation state: in a salt it's usually smaller, and in an alloy it also counts how the atoms share the space.", "Our own script averages the atoms' charges, and gives any maximum of the density on a bond between two like atoms of a non-metal or metalloid to those atoms.", "The remaining notes are on the crystal's structure and ground state.", "r²SCAN can give a metal moments that are too large, or that the real one lacks, and can choose the wrong order."], "caution": "Some of these results are doubtful; see the notes after them.", "values": {"mean_charges_e": null}, "structure": {"cell": {"a": 18.799, "b": 5.147, "c": 8.368, "beta": 106.46}, "sites": [["La", "4i", 0.0912, 0, 0.4468], ["La", "4i", 0.1759, 0, 0.9126], ["La", "4i", 0.3621, 0, 0.8173], ["La", "4i", 0.455, 0, 0.268], ["Y", "4i", 0.2738, 0, 0.3664], ["In", "2a", 0, 0, 0]], "relaxed_in": "r²SCAN", "starting_structure": "a calculated one from the Alexandria database"}, "ground_state": {"method": "r²SCAN", "program": "our DFT code", "energy_above_hull_meV_per_atom": 37, "magnetic_order": "antiferromagnetic"}, "notes_on_the_results": {"notes": ["A run for this analysis departs from the ground state's: a moment differs by 0.17 μB. So one of the two isn't converged, or they are in different states. For that reason its figures, which follow, don't count as the crystal's values.", "Bader charges, in e, as each element's mean: La +0.13, Y +0.25 and In −1.56.", "Where an element's atoms differ, their charges by site are: La1 +0.07, La2 +0.05, La3 +0.17 and La4 +0.24.", "The atoms' regions have mean volumes, in Å³, of: La 35.5, Y 31.2 and In 41.6."]}, "run_times": {"this_property": ["Our DFT code, r²SCAN single point with Bader charges, 2 runs (22 atoms, 120 k-points, spin-polarised): 11 to 12 min each on 16 vCPUs (AMD EPYC)."]}}